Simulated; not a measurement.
{"material": "amorphous B₀.₆Dy₀.₄O₀.₉₁N₀.₃₉ on 4H-SiC", "family": "amorphous insulators on GaN and silicon carbide", "design": {"channel": "4H-SiC", "host": "B", "guest": "Dy", "share": 0.4, "nitrogen": 0.3}, "what": "one periodic stack of amorphous B₀.₆Dy₀.₄O₀.₉₁N₀.₃₉ and 4H-SiC(0001), with two interfaces", "formula": "Dy20B30C120H24N22O54Si120", "method": "Quenched from the melt with the learned potential PET-MAD, and partly relaxed in r²SCAN (our DFT code) with the channel's inner planes held. The barriers use this stack's line-up, HSE06 edges for the channel, and dielectric-dependent PBE0 edges for the vibrating glass. The channel is two mirrored halves, whose backs are capped with hydrogen and face each other across a gap.", "check_against_measurements": {"summary": "Barriers for holes were compared with 18 photoemission values from three groups, mostly of simple oxides on GaN. A change of insulator within one group's values was 0.63 eV off, against 1.03 eV for predicting no change, but among the metal oxides alone it was hardly better than predicting no change. Barriers for electrons failed the same check (1.6 eV off, no better than no change), and oxynitrides, the interface's own dipole and the other properties are unchecked.", "properties": {"barrier for holes": {"bar": "missed, with an error in a change of 0.63 eV, where 0.5 was allowed and predicting no change gives 1.03", "least_change_taken_as_resolved": "0.65 eV"}}, "failed": {"barrier for electrons": "an error in a change of 1.63 eV, against a bar of 0.50 and 1.60 for predicting no change"}}, "known_limit": "Against 12 measured cases on GaN and SiC, ten of this method's conduction edges were within about 0.8 eV, as often high as low. MgO's was about 3 eV too low, and that of an oxide of Al and Ti 1.5 eV too high. So a change in the barrier for electrons between insulators was no better than predicting none. Where our DFT code holds a lanthanide's 4f shell in the core, it uses pslibrary's PAW files with an added f projector. That projector was set by agreement with VASP, so a repeat in VASP isn't wholly independent.", "caveats": ["The learned potential treated Dy as Y. DFT has Dy with its 4f shell in the core, so the edges leave out any 4f levels.", "By our own rule, a cell is partly crystallised if its cations' strongest Bragg peak is over half a perfect crystal's. Glassy ones have 0.15 to 0.4 of it, and some lie between.", "The hybrid's gaps of these glasses can miss those of real films by about 2 eV either way. Silica's is 9.9 eV against a measured 8.9 (Afanas'ev and Stesmans, 2000), and MgO's barriers on GaN are 2.3 eV for holes and 0.1 for electrons, against a measured 1.2 and 2.8 (Supardan and colleagues, 2019)."], "quench_ps": 13.8, "partly_crystallised": false, "strongest_bragg_peak_of_the_cations": 0.197, "barriers_ev": {"electrons": 1.172, "holes": 1.592}, "r2scan_gap_at_one_k_point_ev": 2.934, "largest_force_left_ev_angstrom": 0.48, "structure_from_learned_potential": {"lattice_angstrom": [[9.228, 5.328, 0.0], [-9.228, 5.328, 0.0], [0.0, 0.0, 45.337]], "sites_fractional": [["Si", 0.005, 0.4993, 0.6034], ["Si", 0.1676, 0.837, 0.6055], ["Si", 0.9961, 0.0003, 0.6051], ["Si", 0.1701, 0.3411, 0.6047], ["Si", 0.336, 0.6756, 0.6058], ["Si", 0.3328, 0.1642, 0.6053], ["Si", 0.4928, 0.4962, 0.6045], ["Si", 0.66, 0.8389, 0.6046], ["Si", 0.5043, 0.0085, 0.6026], ["Si", 0.667, 0.3331, 0.6032], ["Si", 0.8387, 0.6655, 0.6053], ["Si", 0.828, 0.1694, 0.6049], ["C", 0.1664, 0.6693, 0.5912], ["C", 0.3332, 0.0004, 0.5901], ["C", 0.166, 0.1693, 0.5923], ["C", 0.3337, 0.5063, 0.5902], ["C", 0.4981, 0.8383, 0.5897], ["C", 0.4995, 0.333, 0.5908], ["C", 0.6673, 0.6681, 0.5931], ["C", 0.831, 0.003, 0.5915], ["C", 0.6682, 0.1712, 0.5885], ["C", 0.8363, 0.4995, 0.591], ["C", 0.9997, 0.8352, 0.5912], ["C", 0.9998, 0.3316, 0.5909], ["Si", 0.167, 0.6675, 0.5492], ["Si", 0.3332, 0.9998, 0.5489], ["Si", 0.1666, 0.1672, 0.5496], ["Si", 0.3334, 0.5014, 0.549], ["Si", 0.4993, 0.8338, 0.5486], ["Si", 0.4995, 0.3327, 0.549], ["Si", 0.6667, 0.667, 0.5499], ["Si", 0.8328, 0.0007, 0.5493], ["Si", 0.6669, 0.1673, 0.5479], ["Si", 0.834, 0.5, 0.5489], ["Si", 0.0, 0.8338, 0.5493], ["Si", 0.9999, 0.3326, 0.5489], ["C", 0.1667, 0.5, 0.5352], ["C", 0.3333, 0.8333, 0.5352], ["C", 0.1667, 1.0, 0.5352], ["C", 0.3333, 0.3333, 0.5352], ["C", 0.5, 0.6667, 0.5352], ["C", 0.5, 0.1667, 0.5352], ["C", 0.6667, 0.5, 0.5352], ["C", 0.8333, 0.8333, 0.5352], ["C", 0.6667, 1.0, 0.5352], ["C", 0.8333, 0.3333, 0.5352], ["C", 0.0, 0.6667, 0.5352], ["C", 0.0, 0.1667, 0.5352], ["Si", 0.1667, 0.5, 0.4934], ["Si", 0.3333, 0.8333, 0.4934], ["Si", 0.1667, 1.0, 0.4934], ["Si", 0.3333, 0.3333, 0.4934], ["Si", 0.5, 0.6667, 0.4934], ["Si", 0.5, 0.1667, 0.4934], ["Si", 0.6667, 0.5, 0.4934], ["Si", 0.8333, 0.8333, 0.4934], ["Si", 0.6667, 1.0, 0.4934], ["Si", 0.8333, 0.3333, 0.4934], ["Si", 0.0, 0.6667, 0.4934], ["Si", 0.0, 0.1667, 0.4934], ["C", 0.1667, 0.6667, 0.4795], ["C", 0.3333, 0.0, 0.4795], ["C", 0.1667, 0.1667, 0.4795], ["C", 0.3333, 0.5, 0.4795], ["C", 0.5, 0.8333, 0.4795], ["C", 0.5, 0.3333, 0.4795], ["C", 0.6667, 0.6667, 0.4795], ["C", 0.8333, 0.0, 0.4795], ["C", 0.6667, 0.1667, 0.4795], ["C", 0.8333, 0.5, 0.4795], ["C", 0.0, 0.8333, 0.4795], ["C", 0.0, 0.3333, 0.4795], ["Si", 0.1667, 0.6667, 0.4378], ["Si", 0.3333, 0.0, 0.4378], ["Si", 0.1667, 0.1667, 0.4378], ["Si", 0.3333, 0.5, 0.4378], ["Si", 0.5, 0.8333, 0.4378], ["Si", 0.5, 0.3333, 0.4378], ["Si", 0.6667, 0.6667, 0.4378], ["Si", 0.8333, 0.0, 0.4378], ["Si", 0.6667, 0.1667, 0.4378], ["Si", 0.8333, 0.5, 0.4378], ["Si", 0.0, 0.8333, 0.4378], ["Si", 0.0, 0.3333, 0.4378], ["C", 1.0, 0.5, 0.4241], ["C", 0.1667, 0.8333, 0.4241], ["C", 0.0, 0.0, 0.4241], ["C", 0.1667, 0.3333, 0.4241], ["C", 0.3333, 0.6667, 0.4241], ["C", 0.3333, 0.1667, 0.4241], ["C", 0.5, 0.5, 0.4241], ["C", 0.6667, 0.8333, 0.4241], ["C", 0.5, 1.0, 0.4241], ["C", 0.6667, 0.3333, 0.4241], ["C", 0.8333, 0.6667, 0.4241], ["C", 0.8333, 0.1667, 0.4241], ["Si", 1.0, 0.5, 0.3823], ["Si", 0.1667, 0.8333, 0.3823], ["Si", 0.0, 0.0, 0.3823], ["Si", 0.1667, 0.3333, 0.3823], ["Si", 0.3333, 0.6667, 0.3823], ["Si", 0.3333, 0.1667, 0.3823], ["Si", 0.5, 0.5, 0.3823], ["Si", 0.6667, 0.8333, 0.3823], ["Si", 0.5, 1.0, 0.3823], ["Si", 0.6667, 0.3333, 0.3823], ["Si", 0.8333, 0.6667, 0.3823], ["Si", 0.8333, 0.1667, 0.3823], ["C", 0.1667, 0.6667, 0.3684], ["C", 0.3333, 0.0, 0.3684], ["C", 0.1667, 0.1667, 0.3684], ["C", 0.3333, 0.5, 0.3684], ["C", 0.5, 0.8333, 0.3684], ["C", 0.5, 0.3333, 0.3684], ["C", 0.6667, 0.6667, 0.3684], ["C", 0.8333, 0.0, 0.3684], ["C", 0.6667, 0.1667, 0.3684], ["C", 0.8333, 0.5, 0.3684], ["C", 0.0, 0.8333, 0.3684], ["C", 0.0, 0.3333, 0.3684], ["H", 0.1667, 0.6667, 0.3448], ["H", 0.3333, 0.0, 0.3448], ["H", 0.1667, 0.1667, 0.3448], ["H", 0.3333, 0.5, 0.3448], ["H", 0.5, 0.8333, 0.3448], ["H", 0.5, 0.3333, 0.3448], ["H", 0.6667, 0.6667, 0.3448], ["H", 0.8333, 0.0, 0.3448], ["H", 0.6667, 0.1667, 0.3448], ["H", 0.8333, 0.5, 0.3448], ["H", 0.0, 0.8333, 0.3448], ["H", 0.0, 0.3333, 0.3448], ["Si", 0.0063, 0.5051, 0.9987], ["Si", 0.1656, 0.8367, 0.0033], ["Si", 0.0025, 0.998, 0.0009], ["Si", 0.1538, 0.3201, 0.9982], ["Si", 0.3295, 0.6693, 0.9985], ["Si", 0.3361, 0.1703, 0.0029], ["Si", 0.4983, 0.5021, 0.9966], ["Si", 0.673, 0.8428, 0.0002], ["Si", 0.4968, 0.0055, 0.9996], ["Si", 0.6736, 0.3404, 0.9978], ["Si", 0.8403, 0.6734, 0.9994], ["Si", 0.8337, 0.1707, 0.003], ["C", 0.1678, 0.6699, 0.0146], ["C", 0.3333, 0.0029, 0.0154], ["C", 0.1676, 0.1665, 0.0143], ["C", 0.3276, 0.4962, 0.0107], ["C", 0.4998, 0.8367, 0.0125], ["C", 0.5053, 0.3397, 0.0126], ["C", 0.6673, 0.6687, 0.0118], ["C", 0.8389, 0.0055, 0.0146], ["C", 0.6658, 0.1703, 0.0136], ["C", 0.8376, 0.5042, 0.0124], ["C", 0.9989, 0.8345, 0.016], ["C", 0.001, 0.3366, 0.0143], ["Si", 0.1668, 0.6666, 0.0558], ["Si", 0.3335, 0.0003, 0.0565], ["Si", 0.1667, 0.167, 0.0559], ["Si", 0.332, 0.499, 0.0541], ["Si", 0.4995, 0.8337, 0.0548], ["Si", 0.5018, 0.3355, 0.0551], ["Si", 0.6663, 0.6664, 0.0546], ["Si", 0.8343, 0.0006, 0.056], ["Si", 0.6661, 0.1675, 0.0555], ["Si", 0.8341, 0.5007, 0.0548], ["Si", 0.9992, 0.8332, 0.0566], ["Si", 0.0011, 0.3347, 0.0557], ["C", 0.1667, 0.5, 0.0693], ["C", 0.3333, 0.8333, 0.0693], ["C", 0.1667, 1.0, 0.0693], ["C", 0.3333, 0.3333, 0.0693], ["C", 0.5, 0.6667, 0.0693], ["C", 0.5, 0.1667, 0.0693], ["C", 0.6667, 0.5, 0.0693], ["C", 0.8333, 0.8333, 0.0693], ["C", 0.6667, 1.0, 0.0693], ["C", 0.8333, 0.3333, 0.0693], ["C", 0.0, 0.6667, 0.0693], ["C", 0.0, 0.1667, 0.0693], ["Si", 0.1667, 0.5, 0.1111], ["Si", 0.3333, 0.8333, 0.1111], ["Si", 0.1667, 1.0, 0.1111], ["Si", 0.3333, 0.3333, 0.1111], ["Si", 0.5, 0.6667, 0.1111], ["Si", 0.5, 0.1667, 0.1111], ["Si", 0.6667, 0.5, 0.1111], ["Si", 0.8333, 0.8333, 0.1111], ["Si", 0.6667, 1.0, 0.1111], ["Si", 0.8333, 0.3333, 0.1111], ["Si", 0.0, 0.6667, 0.1111], ["Si", 0.0, 0.1667, 0.1111], ["C", 0.1667, 0.6667, 0.125], ["C", 0.3333, 0.0, 0.125], ["C", 0.1667, 0.1667, 0.125], ["C", 0.3333, 0.5, 0.125], ["C", 0.5, 0.8333, 0.125], ["C", 0.5, 0.3333, 0.125], ["C", 0.6667, 0.6667, 0.125], ["C", 0.8333, 0.0, 0.125], ["C", 0.6667, 0.1667, 0.125], ["C", 0.8333, 0.5, 0.125], ["C", 0.0, 0.8333, 0.125], ["C", 0.0, 0.3333, 0.125], ["Si", 0.1667, 0.6667, 0.1666], ["Si", 0.3333, 0.0, 0.1666], ["Si", 0.1667, 0.1667, 0.1666], ["Si", 0.3333, 0.5, 0.1666], ["Si", 0.5, 0.8333, 0.1666], ["Si", 0.5, 0.3333, 0.1666], ["Si", 0.6667, 0.6667, 0.1666], ["Si", 0.8333, 0.0, 0.1666], ["Si", 0.6667, 0.1667, 0.1666], ["Si", 0.8333, 0.5, 0.1666], ["Si", 0.0, 0.8333, 0.1666], ["Si", 0.0, 0.3333, 0.1666], ["C", 1.0, 0.5, 0.1804], ["C", 0.1667, 0.8333, 0.1804], ["C", 0.0, 0.0, 0.1804], ["C", 0.1667, 0.3333, 0.1804], ["C", 0.3333, 0.6667, 0.1804], ["C", 0.3333, 0.1667, 0.1804], ["C", 0.5, 0.5, 0.1804], ["C", 0.6667, 0.8333, 0.1804], ["C", 0.5, 1.0, 0.1804], ["C", 0.6667, 0.3333, 0.1804], ["C", 0.8333, 0.6667, 0.1804], ["C", 0.8333, 0.1667, 0.1804], ["Si", 1.0, 0.5, 0.2221], ["Si", 0.1667, 0.8333, 0.2221], ["Si", 0.0, 0.0, 0.2221], ["Si", 0.1667, 0.3333, 0.2221], ["Si", 0.3333, 0.6667, 0.2221], ["Si", 0.3333, 0.1667, 0.2221], ["Si", 0.5, 0.5, 0.2221], ["Si", 0.6667, 0.8333, 0.2221], ["Si", 0.5, 1.0, 0.2221], ["Si", 0.6667, 0.3333, 0.2221], ["Si", 0.8333, 0.6667, 0.2221], ["Si", 0.8333, 0.1667, 0.2221], ["C", 0.1667, 0.6667, 0.2361], ["C", 0.3333, 0.0, 0.2361], ["C", 0.1667, 0.1667, 0.2361], ["C", 0.3333, 0.5, 0.2361], ["C", 0.5, 0.8333, 0.2361], ["C", 0.5, 0.3333, 0.2361], ["C", 0.6667, 0.6667, 0.2361], ["C", 0.8333, 0.0, 0.2361], ["C", 0.6667, 0.1667, 0.2361], ["C", 0.8333, 0.5, 0.2361], ["C", 0.0, 0.8333, 0.2361], ["C", 0.0, 0.3333, 0.2361], ["H", 0.1667, 0.6667, 0.2597], ["H", 0.3333, 0.0, 0.2597], ["H", 0.1667, 0.1667, 0.2597], ["H", 0.3333, 0.5, 0.2597], ["H", 0.5, 0.8333, 0.2597], ["H", 0.5, 0.3333, 0.2597], ["H", 0.6667, 0.6667, 0.2597], ["H", 0.8333, 0.0, 0.2597], ["H", 0.6667, 0.1667, 0.2597], ["H", 0.8333, 0.5, 0.2597], ["H", 0.0, 0.8333, 0.2597], ["H", 0.0, 0.3333, 0.2597], ["N", 0.1822, 0.864, 0.6429], ["O", 0.3253, 0.7046, 0.7059], ["N", 0.5018, 0.8831, 0.9049], ["O", 0.1515, 0.8457, 0.9673], ["N", 0.0938, 0.6959, 0.6908], ["Dy", 0.1249, 0.9305, 0.729], ["Dy", 0.2771, 0.8739, 0.9257], ["B", 0.123, 0.1312, 0.8874], ["O", 0.886, 0.1295, 0.7127], ["O", 0.636, 0.8403, 0.6401], ["O", 0.9032, 0.8549, 0.7387], ["N", 0.2285, 0.8343, 0.87], ["B", 0.9238, 0.7546, 0.8148], ["B", 0.0843, 0.7529, 0.8574], ["N", 0.4862, 0.0992, 0.7597], ["O", 0.8387, 0.1852, 0.9664], ["O", 0.8251, 0.9203, 0.6829], ["B", 0.1894, 0.637, 0.6962], ["O", 0.2582, 0.2136, 0.8753], ["O", 0.7414, 0.8497, 0.7767], ["O", 0.5144, 0.7447, 0.8459], ["O", 0.9917, 0.0699, 0.8742], ["Dy", 0.6725, 0.6796, 0.6609], ["O", 0.6889, 0.8652, 0.965], ["Dy", 0.7285, 0.1788, 0.735], ["O", 0.3488, 0.6115, 0.768], ["O", 0.1274, 0.4819, 0.686], ["N", 0.483, 0.0424, 0.8624], ["Dy", 0.2184, 0.6928, 0.7937], ["O", 0.469, 0.5099, 0.8322], ["B", 0.2199, 0.5038, 0.7583], ["B", 0.2194, 0.2538, 0.7648], ["B", 0.1706, 0.596, 0.9483], ["N", 0.0697, 0.7879, 0.8256], ["B", 0.8489, 0.8279, 0.7668], ["O", 0.5758, 0.455, 0.8901], ["N", 0.2278, 0.9177, 0.7797], ["B", 0.4273, 0.6094, 0.8334], ["Dy", 0.6866, 0.1915, 0.9304], ["O", 0.2683, 0.2597, 0.7916], ["Dy", 0.3804, 0.2807, 0.8318], ["O", 0.4459, 0.1546, 0.9221], ["B", 0.2775, 0.0099, 0.6557], ["O", 0.9729, 0.6382, 0.8711], ["B", 0.3321, 0.9638, 0.8555], ["O", 0.6472, 0.9348, 0.7137], ["B", 0.191, 0.9138, 0.8103], ["O", 0.0387, 0.8179, 0.9228], ["O", 0.7931, 0.3601, 0.8933], ["Dy", 0.9203, 0.2477, 0.8719], ["B", 0.4622, 0.1895, 0.7437], ["O", 0.8121, 0.7116, 0.8343], ["B", 0.1218, 0.4568, 0.6553], ["O", 0.751, 0.0661, 0.8476], ["B", 0.0832, 0.1144, 0.9476], ["Dy", 0.3069, 0.6572, 0.8777], ["O", 0.1412, 0.1315, 0.9191], ["B", 0.5617, 0.5757, 0.8928], ["O", 0.8805, 0.7033, 0.9632], ["O", 0.4225, 0.5474, 0.9009], ["N", 0.0294, 0.512, 0.961], ["O", 0.0792, 0.0463, 0.6892], ["B", 0.507, 0.9662, 0.883], ["Dy", 0.1253, 0.2593, 0.707], ["O", 0.9758, 0.9867, 0.641], ["O", 0.1784, 0.1479, 0.7439], ["Dy", 0.8768, 0.5007, 0.6784], ["B", 0.1801, 0.8261, 0.674], ["O", 0.4623, 0.2732, 0.7248], ["B", 0.9662, 0.988, 0.6707], ["O", 0.1432, 0.4237, 0.8681], ["O", 0.6266, 0.565, 0.7448], ["N", 0.4714, 0.475, 0.6421], ["N", 0.3317, 0.1462, 0.6424], ["Dy", 0.4728, 0.8683, 0.6742], ["B", 0.1413, 0.4561, 0.8384], ["N", 0.0185, 0.9818, 0.9627], ["O", 0.3303, 0.3661, 0.6847], ["Dy", 0.5623, 0.7319, 0.7471], ["O", 0.0231, 0.4873, 0.6405], ["B", 0.3845, 0.9755, 0.7767], ["O", 0.1965, 0.3662, 0.7517], ["N", 0.002, 0.3849, 0.8239], ["N", 0.275, 0.58, 0.8286], ["O", 0.4913, 0.504, 0.9599], ["O", 0.6818, 0.5122, 0.6939], ["Dy", 0.5297, 0.7245, 0.9371], ["B", 0.431, 0.1255, 0.9521], ["Dy", 0.3757, 0.3258, 0.9219], ["O", 0.6014, 0.3067, 0.8286], ["O", 0.5376, 0.0415, 0.6387], ["N", 0.2967, 0.9656, 0.6861], ["O", 0.4425, 0.9059, 0.7926], ["B", 0.9133, 0.3077, 0.8015], ["O", 0.8433, 0.6473, 0.6414], ["B", 0.0159, 0.8408, 0.9524], ["O", 0.8019, 0.1781, 0.6409], ["Dy", 0.491, 0.2852, 0.676], ["Dy", 0.6187, 0.1108, 0.8171], ["N", 0.4821, 0.0341, 0.9623], ["Dy", 0.7516, 0.8648, 0.8558], ["B", 0.9616, 0.234, 0.9484], ["O", 0.9219, 0.2224, 0.9199], ["O", 0.5728, 0.653, 0.7027], ["N", 0.1878, 0.3788, 0.6431], ["B", 0.6721, 0.1756, 0.6521], ["O", 0.3388, 0.6939, 0.6414], ["N", 0.8091, 0.2244, 0.7832], ["B", 0.9782, 0.4712, 0.7417], ["O", 0.9194, 0.7774, 0.7857], ["O", 0.1634, 0.629, 0.9177], ["B", 0.6274, 0.5688, 0.7157], ["O", 0.6734, 0.3164, 0.6401], ["Dy", 0.9223, 0.5726, 0.9237], ["B", 0.7889, 0.992, 0.7041], ["O", 0.6504, 0.1803, 0.6827], ["N", 0.8661, 0.4115, 0.7244], ["O", 0.6745, 0.7135, 0.8946], ["N", 0.3146, 0.6745, 0.9603], ["N", 0.1006, 0.2549, 0.9603], ["O", 0.3466, 0.1758, 0.9657], ["N", 0.1037, 0.5351, 0.7567], ["B", 0.333, 0.4114, 0.6566], ["O", 0.6883, 0.3486, 0.9613], ["Dy", 0.7411, 0.4819, 0.857], ["O", 0.2949, 0.0189, 0.8298]]}, "structure_after_r2scan": {"lattice_angstrom": [[9.228, 5.328, 0.0], [-9.228, 5.328, 0.0], [0.0, 0.0, 45.337]], "sites_fractional": [["Si", 0.0066, 0.4973, 0.6039], ["Si", 0.1677, 0.8348, 0.6053], ["Si", 0.9957, 0.9972, 0.6052], ["Si", 0.1707, 0.3379, 0.6051], ["Si", 0.3366, 0.6734, 0.606], ["Si", 0.3331, 0.1618, 0.6054], ["Si", 0.4924, 0.4926, 0.6046], ["Si", 0.6612, 0.837, 0.6049], ["Si", 0.5048, 0.0057, 0.6019], ["Si", 0.6673, 0.3306, 0.6035], ["Si", 0.8398, 0.6634, 0.6055], ["Si", 0.8294, 0.1672, 0.6043], ["C", 0.167, 0.6673, 0.5914], ["C", 0.3335, 0.9983, 0.5899], ["C", 0.1658, 0.1665, 0.5925], ["C", 0.3336, 0.5038, 0.5904], ["C", 0.499, 0.8358, 0.5897], ["C", 0.5002, 0.3308, 0.5907], ["C", 0.6677, 0.6657, 0.5935], ["C", 0.8318, 0.0008, 0.5913], ["C", 0.6689, 0.1695, 0.5883], ["C", 0.8372, 0.4974, 0.5914], ["C", 1.0, 0.8333, 0.5912], ["C", 0.0011, 0.3303, 0.591], ["Si", 0.167, 0.6671, 0.5493], ["Si", 0.3332, 0.9995, 0.5488], ["Si", 0.1664, 0.1667, 0.5497], ["Si", 0.3333, 0.501, 0.5491], ["Si", 0.4993, 0.8333, 0.5486], ["Si", 0.4998, 0.3323, 0.5491], ["Si", 0.6669, 0.6666, 0.55], ["Si", 0.8328, 0.0002, 0.5493], ["Si", 0.667, 0.1672, 0.5479], ["Si", 0.8343, 0.4995, 0.5491], ["Si", 0.9999, 0.8333, 0.5493], ["Si", 0.0003, 0.3324, 0.549], ["C", 0.1667, 0.5, 0.5352], ["C", 0.3333, 0.8333, 0.5352], ["C", 0.1667, 1.0, 0.5352], ["C", 0.3333, 0.3333, 0.5352], ["C", 0.5, 0.6667, 0.5352], ["C", 0.5, 0.1667, 0.5352], ["C", 0.6667, 0.5, 0.5352], ["C", 0.8333, 0.8333, 0.5352], ["C", 0.6667, 1.0, 0.5352], ["C", 0.8333, 0.3333, 0.5352], ["C", 0.0, 0.6667, 0.5352], ["C", 0.0, 0.1667, 0.5352], ["Si", 0.1667, 0.5, 0.4934], ["Si", 0.3333, 0.8333, 0.4934], ["Si", 0.1667, 1.0, 0.4934], ["Si", 0.3333, 0.3333, 0.4934], ["Si", 0.5, 0.6667, 0.4934], ["Si", 0.5, 0.1667, 0.4934], ["Si", 0.6667, 0.5, 0.4934], ["Si", 0.8333, 0.8333, 0.4934], ["Si", 0.6667, 1.0, 0.4934], ["Si", 0.8333, 0.3333, 0.4934], ["Si", 0.0, 0.6667, 0.4934], ["Si", 0.0, 0.1667, 0.4934], ["C", 0.1667, 0.6667, 0.4795], ["C", 0.3333, 0.0, 0.4795], ["C", 0.1667, 0.1667, 0.4795], ["C", 0.3333, 0.5, 0.4795], ["C", 0.5, 0.8333, 0.4795], ["C", 0.5, 0.3333, 0.4795], ["C", 0.6667, 0.6667, 0.4795], ["C", 0.8333, 0.0, 0.4795], ["C", 0.6667, 0.1667, 0.4795], ["C", 0.8333, 0.5, 0.4795], ["C", 0.0, 0.8333, 0.4795], ["C", 0.0, 0.3333, 0.4795], ["Si", 0.1667, 0.6667, 0.4378], ["Si", 0.3333, 0.0, 0.4378], ["Si", 0.1667, 0.1667, 0.4378], ["Si", 0.3333, 0.5, 0.4378], ["Si", 0.5, 0.8333, 0.4378], ["Si", 0.5, 0.3333, 0.4378], ["Si", 0.6667, 0.6667, 0.4378], ["Si", 0.8333, 0.0, 0.4378], ["Si", 0.6667, 0.1667, 0.4378], ["Si", 0.8333, 0.5, 0.4378], ["Si", 0.0, 0.8333, 0.4378], ["Si", 0.0, 0.3333, 0.4378], ["C", 1.0, 0.5, 0.4241], ["C", 0.1667, 0.8333, 0.4241], ["C", 0.0, 0.0, 0.4241], ["C", 0.1667, 0.3333, 0.4241], ["C", 0.3333, 0.6667, 0.4241], ["C", 0.3333, 0.1667, 0.4241], ["C", 0.5, 0.5, 0.4241], ["C", 0.6667, 0.8333, 0.4241], ["C", 0.5, 1.0, 0.4241], ["C", 0.6667, 0.3333, 0.4241], ["C", 0.8333, 0.6667, 0.4241], ["C", 0.8333, 0.1667, 0.4241], ["Si", 1.0, 0.5, 0.3823], ["Si", 0.1667, 0.8333, 0.3823], ["Si", 0.0, 0.0, 0.3823], ["Si", 0.1667, 0.3333, 0.3823], ["Si", 0.3333, 0.6667, 0.3823], ["Si", 0.3333, 0.1667, 0.3823], ["Si", 0.5, 0.5, 0.3823], ["Si", 0.6667, 0.8333, 0.3823], ["Si", 0.5, 1.0, 0.3823], ["Si", 0.6667, 0.3333, 0.3823], ["Si", 0.8333, 0.6667, 0.3823], ["Si", 0.8333, 0.1667, 0.3823], ["C", 0.1667, 0.6667, 0.3684], ["C", 0.3333, 0.0, 0.3684], ["C", 0.1667, 0.1667, 0.3684], ["C", 0.3333, 0.5, 0.3684], ["C", 0.5, 0.8333, 0.3684], ["C", 0.5, 0.3333, 0.3684], ["C", 0.6667, 0.6667, 0.3684], ["C", 0.8333, 0.0, 0.3684], ["C", 0.6667, 0.1667, 0.3684], ["C", 0.8333, 0.5, 0.3684], ["C", 0.0, 0.8333, 0.3684], ["C", 0.0, 0.3333, 0.3684], ["H", 0.1667, 0.6667, 0.3448], ["H", 0.3333, 0.0, 0.3448], ["H", 0.1667, 0.1667, 0.3448], ["H", 0.3333, 0.5, 0.3448], ["H", 0.5, 0.8333, 0.3448], ["H", 0.5, 0.3333, 0.3448], ["H", 0.6667, 0.6667, 0.3448], ["H", 0.8333, 0.0, 0.3448], ["H", 0.6667, 0.1667, 0.3448], ["H", 0.8333, 0.5, 0.3448], ["H", 0.0, 0.8333, 0.3448], ["H", 0.0, 0.3333, 0.3448], ["Si", 0.0031, 0.5006, 0.9985], ["Si", 0.164, 0.8338, 0.0029], ["Si", 0.0001, 0.9941, 0.0004], ["Si", 0.1512, 0.3162, 0.9981], ["Si", 0.3263, 0.6658, 0.9984], ["Si", 0.3348, 0.1668, 0.0026], ["Si", 0.4956, 0.498, 0.9969], ["Si", 0.6703, 0.8389, 0.0], ["Si", 0.4945, 0.0005, 0.9998], ["Si", 0.6705, 0.3359, 0.9976], ["Si", 0.8386, 0.6697, 0.9991], ["Si", 0.8313, 0.167, 0.0029], ["C", 0.1652, 0.6669, 0.0144], ["C", 0.3313, 0.9997, 0.0154], ["C", 0.1663, 0.1631, 0.0141], ["C", 0.3255, 0.4938, 0.0107], ["C", 0.4976, 0.8326, 0.0126], ["C", 0.5029, 0.3362, 0.0127], ["C", 0.666, 0.6657, 0.0117], ["C", 0.8365, 0.002, 0.0144], ["C", 0.6637, 0.1665, 0.0136], ["C", 0.8348, 0.5006, 0.0123], ["C", 0.9974, 0.8314, 0.0158], ["C", 0.9986, 0.3331, 0.0143], ["Si", 0.1663, 0.6662, 0.0556], ["Si", 0.3331, 0.9997, 0.0563], ["Si", 0.1665, 0.1663, 0.0557], ["Si", 0.3313, 0.4983, 0.0541], ["Si", 0.499, 0.8329, 0.0548], ["Si", 0.5015, 0.3348, 0.055], ["Si", 0.6663, 0.6658, 0.0545], ["Si", 0.8342, 0.0001, 0.0558], ["Si", 0.6657, 0.1668, 0.0554], ["Si", 0.8336, 0.5, 0.0547], ["Si", 0.999, 0.8328, 0.0563], ["Si", 0.0007, 0.3341, 0.0556], ["C", 0.1667, 0.5, 0.0693], ["C", 0.3333, 0.8333, 0.0693], ["C", 0.1667, 1.0, 0.0693], ["C", 0.3333, 0.3333, 0.0693], ["C", 0.5, 0.6667, 0.0693], ["C", 0.5, 0.1667, 0.0693], ["C", 0.6667, 0.5, 0.0693], ["C", 0.8333, 0.8333, 0.0693], ["C", 0.6667, 1.0, 0.0693], ["C", 0.8333, 0.3333, 0.0693], ["C", 0.0, 0.6667, 0.0693], ["C", 0.0, 0.1667, 0.0693], ["Si", 0.1667, 0.5, 0.1111], ["Si", 0.3333, 0.8333, 0.1111], ["Si", 0.1667, 1.0, 0.1111], ["Si", 0.3333, 0.3333, 0.1111], ["Si", 0.5, 0.6667, 0.1111], ["Si", 0.5, 0.1667, 0.1111], ["Si", 0.6667, 0.5, 0.1111], ["Si", 0.8333, 0.8333, 0.1111], ["Si", 0.6667, 1.0, 0.1111], ["Si", 0.8333, 0.3333, 0.1111], ["Si", 0.0, 0.6667, 0.1111], ["Si", 0.0, 0.1667, 0.1111], ["C", 0.1667, 0.6667, 0.125], ["C", 0.3333, 0.0, 0.125], ["C", 0.1667, 0.1667, 0.125], ["C", 0.3333, 0.5, 0.125], ["C", 0.5, 0.8333, 0.125], ["C", 0.5, 0.3333, 0.125], ["C", 0.6667, 0.6667, 0.125], ["C", 0.8333, 0.0, 0.125], ["C", 0.6667, 0.1667, 0.125], ["C", 0.8333, 0.5, 0.125], ["C", 0.0, 0.8333, 0.125], ["C", 0.0, 0.3333, 0.125], ["Si", 0.1667, 0.6667, 0.1666], ["Si", 0.3333, 0.0, 0.1666], ["Si", 0.1667, 0.1667, 0.1666], ["Si", 0.3333, 0.5, 0.1666], ["Si", 0.5, 0.8333, 0.1666], ["Si", 0.5, 0.3333, 0.1666], ["Si", 0.6667, 0.6667, 0.1666], ["Si", 0.8333, 0.0, 0.1666], ["Si", 0.6667, 0.1667, 0.1666], ["Si", 0.8333, 0.5, 0.1666], ["Si", 0.0, 0.8333, 0.1666], ["Si", 0.0, 0.3333, 0.1666], ["C", 1.0, 0.5, 0.1804], ["C", 0.1667, 0.8333, 0.1804], ["C", 0.0, 0.0, 0.1804], ["C", 0.1667, 0.3333, 0.1804], ["C", 0.3333, 0.6667, 0.1804], ["C", 0.3333, 0.1667, 0.1804], ["C", 0.5, 0.5, 0.1804], ["C", 0.6667, 0.8333, 0.1804], ["C", 0.5, 1.0, 0.1804], ["C", 0.6667, 0.3333, 0.1804], ["C", 0.8333, 0.6667, 0.1804], ["C", 0.8333, 0.1667, 0.1804], ["Si", 1.0, 0.5, 0.2221], ["Si", 0.1667, 0.8333, 0.2221], ["Si", 0.0, 0.0, 0.2221], ["Si", 0.1667, 0.3333, 0.2221], ["Si", 0.3333, 0.6667, 0.2221], ["Si", 0.3333, 0.1667, 0.2221], ["Si", 0.5, 0.5, 0.2221], ["Si", 0.6667, 0.8333, 0.2221], ["Si", 0.5, 1.0, 0.2221], ["Si", 0.6667, 0.3333, 0.2221], ["Si", 0.8333, 0.6667, 0.2221], ["Si", 0.8333, 0.1667, 0.2221], ["C", 0.1667, 0.6667, 0.2361], ["C", 0.3333, 0.0, 0.2361], ["C", 0.1667, 0.1667, 0.2361], ["C", 0.3333, 0.5, 0.2361], ["C", 0.5, 0.8333, 0.2361], ["C", 0.5, 0.3333, 0.2361], ["C", 0.6667, 0.6667, 0.2361], ["C", 0.8333, 0.0, 0.2361], ["C", 0.6667, 0.1667, 0.2361], ["C", 0.8333, 0.5, 0.2361], ["C", 0.0, 0.8333, 0.2361], ["C", 0.0, 0.3333, 0.2361], ["H", 0.1667, 0.6667, 0.2597], ["H", 0.3333, 0.0, 0.2597], ["H", 0.1667, 0.1667, 0.2597], ["H", 0.3333, 0.5, 0.2597], ["H", 0.5, 0.8333, 0.2597], ["H", 0.5, 0.3333, 0.2597], ["H", 0.6667, 0.6667, 0.2597], ["H", 0.8333, 0.0, 0.2597], ["H", 0.6667, 0.1667, 0.2597], ["H", 0.8333, 0.5, 0.2597], ["H", 0.0, 0.8333, 0.2597], ["H", 0.0, 0.3333, 0.2597], ["N", 0.1819, 0.8608, 0.6426], ["O", 0.3307, 0.7081, 0.7083], ["N", 0.4948, 0.8686, 0.9039], ["O", 0.1513, 0.8424, 0.9668], ["N", 0.1001, 0.6952, 0.6913], ["Dy", 0.1312, 0.9037, 0.7291], ["Dy", 0.2738, 0.8564, 0.9254], ["B", 0.1178, 0.1179, 0.8873], ["O", 0.8856, 0.1189, 0.7119], ["O", 0.6383, 0.8373, 0.6404], ["O", 0.9232, 0.854, 0.7437], ["N", 0.2074, 0.781, 0.8645], ["B", 0.9116, 0.7571, 0.8162], ["B", 0.0584, 0.7091, 0.8542], ["N", 0.4648, 0.0562, 0.763], ["O", 0.8336, 0.1803, 0.9663], ["O", 0.8244, 0.904, 0.6839], ["B", 0.1958, 0.6359, 0.6974], ["O", 0.2524, 0.1894, 0.8745], ["O", 0.731, 0.8534, 0.7724], ["O", 0.5178, 0.7037, 0.8477], ["O", 0.9846, 0.0563, 0.8749], ["Dy", 0.6685, 0.6701, 0.6603], ["O", 0.6839, 0.8594, 0.9649], ["Dy", 0.72, 0.1705, 0.733], ["O", 0.3433, 0.5696, 0.7689], ["O", 0.1426, 0.486, 0.6863], ["N", 0.4565, 0.9966, 0.8578], ["Dy", 0.209, 0.6362, 0.7962], ["O", 0.4892, 0.4684, 0.8381], ["B", 0.2173, 0.465, 0.7577], ["B", 0.2417, 0.2302, 0.762], ["B", 0.1641, 0.5848, 0.9477], ["N", 0.0384, 0.7422, 0.8229], ["B", 0.8582, 0.8557, 0.7696], ["O", 0.5917, 0.4518, 0.8959], ["N", 0.2063, 0.855, 0.7774], ["B", 0.4386, 0.5638, 0.8366], ["Dy", 0.6796, 0.179, 0.9304], ["O", 0.2812, 0.2307, 0.7894], ["Dy", 0.3699, 0.2321, 0.8311], ["O", 0.435, 0.1336, 0.9215], ["B", 0.2807, 0.0065, 0.6551], ["O", 0.9451, 0.6083, 0.8703], ["B", 0.307, 0.9141, 0.8505], ["O", 0.6457, 0.9262, 0.7128], ["B", 0.162, 0.8617, 0.8067], ["O", 0.0377, 0.8075, 0.9221], ["O", 0.7796, 0.3361, 0.8928], ["Dy", 0.9041, 0.2329, 0.8717], ["B", 0.4643, 0.1557, 0.7456], ["O", 0.7898, 0.6904, 0.8333], ["B", 0.1294, 0.4564, 0.656], ["O", 0.7401, 0.0446, 0.8473], ["B", 0.0789, 0.1083, 0.9472], ["Dy", 0.304, 0.6303, 0.8765], ["O", 0.1389, 0.1297, 0.9189], ["B", 0.5678, 0.5669, 0.8963], ["O", 0.8803, 0.697, 0.963], ["O", 0.4238, 0.5315, 0.9021], ["N", 0.0239, 0.5042, 0.9608], ["O", 0.0776, 0.0256, 0.6892], ["B", 0.4936, 0.9403, 0.8803], ["Dy", 0.1267, 0.2378, 0.7059], ["O", 0.9712, 0.9789, 0.6411], ["O", 0.2286, 0.1391, 0.7392], ["Dy", 0.8793, 0.5, 0.6779], ["B", 0.187, 0.8229, 0.6733], ["O", 0.5297, 0.2525, 0.7263], ["B", 0.9636, 0.9718, 0.6709], ["O", 0.1301, 0.3992, 0.8691], ["O", 0.6152, 0.5531, 0.7445], ["N", 0.4712, 0.4684, 0.6421], ["N", 0.3349, 0.1437, 0.6424], ["Dy", 0.4789, 0.8681, 0.6742], ["B", 0.1455, 0.4189, 0.8385], ["N", 0.016, 0.9753, 0.9621], ["O", 0.3357, 0.3532, 0.6851], ["Dy", 0.5461, 0.7184, 0.746], ["O", 0.028, 0.4851, 0.6412], ["B", 0.3645, 0.923, 0.777], ["O", 0.1942, 0.3273, 0.7511], ["N", 0.0147, 0.3677, 0.8212], ["N", 0.2884, 0.5257, 0.8295], ["O", 0.486, 0.4967, 0.9604], ["O", 0.6821, 0.5062, 0.6939], ["Dy", 0.524, 0.7166, 0.9373], ["B", 0.4233, 0.1093, 0.9518], ["Dy", 0.378, 0.3143, 0.9224], ["O", 0.5914, 0.2684, 0.8288], ["O", 0.5392, 0.0362, 0.6379], ["N", 0.3067, 0.9619, 0.685], ["O", 0.4257, 0.8554, 0.7926], ["B", 0.915, 0.2892, 0.8001], ["O", 0.8456, 0.6457, 0.6417], ["B", 0.0153, 0.8342, 0.9519], ["O", 0.8047, 0.1745, 0.6402], ["Dy", 0.497, 0.272, 0.6772], ["Dy", 0.6102, 0.0784, 0.8142], ["N", 0.4764, 0.0205, 0.9623], ["Dy", 0.752, 0.8514, 0.858], ["B", 0.9562, 0.2263, 0.9482], ["O", 0.9151, 0.2093, 0.9197], ["O", 0.5696, 0.6448, 0.702], ["N", 0.1895, 0.3723, 0.644], ["B", 0.6737, 0.167, 0.6512], ["O", 0.3405, 0.6903, 0.6417], ["N", 0.8046, 0.2116, 0.7823], ["B", 0.9811, 0.4449, 0.7399], ["O", 0.9358, 0.8604, 0.7957], ["O", 0.1581, 0.6125, 0.9169], ["B", 0.6236, 0.5608, 0.7154], ["O", 0.674, 0.3115, 0.6406], ["Dy", 0.9134, 0.5605, 0.9219], ["B", 0.7875, 0.981, 0.7038], ["O", 0.6498, 0.1637, 0.6818], ["N", 0.8716, 0.3996, 0.722], ["O", 0.6746, 0.7074, 0.8979], ["N", 0.3088, 0.6699, 0.96], ["N", 0.0933, 0.2463, 0.9607], ["O", 0.3473, 0.1694, 0.9654], ["N", 0.1041, 0.4984, 0.7554], ["B", 0.3353, 0.4017, 0.6571], ["O", 0.6816, 0.3388, 0.9611], ["Dy", 0.7107, 0.4624, 0.8546], ["O", 0.2659, 0.9721, 0.826]]}, "definitions": "The barrier for holes is the channel's valence edge less the insulator's, and that for electrons is the insulator's conduction edge less the channel's. By our own rule, the glass's valence edge passes over one filled level for every 20 anions, which in oxides usually puts it 0.2 to 0.7 eV under the highest, and with nitrogen can put it further. Its conduction edge passes over up to as many empty levels that are spread over fewer than ten atoms.", "run_times": ["r²SCAN and HSE06 on the channel's crystal in our DFT code (8 atoms): 8 s on 16 vCPUs (Intel Xeon).", "melt, quench and vibrations of the glass with PET-MAD, 6 runs (120 atoms): 1,393 to 1,706 s each on 4 vCPUs (Intel Xeon).", "r²SCAN relaxation of the glass in our DFT code, 6 runs (120 atoms): 277 to 941 s each on 16 vCPUs (Intel Xeon).", "levels of the glass in our DFT code, once with HSE06 and twice with dielectric-dependent PBE0, 6 runs (120 atoms): 308 to 363 s each on 16 vCPUs (Intel Xeon).", "melt and quench of the insulator on the channel with PET-MAD, 10 runs (294 atoms): 1,207 to 2,501 s each on 16 vCPUs (AMD EPYC).", "r²SCAN relaxation of the stack in our DFT code, 10 runs (390 atoms): 227 to 602 s each on 16 vCPUs (Intel Xeon)."]}